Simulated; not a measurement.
{"formula": "GdNiBr", "space_group": "P-3m1", "property": "band gap", "method": {"name": "HSE06, without phonons or spin–orbit coupling", "program": "dft", "known_error": "In our tests HSE06 left no gap in two magnets that are measured to have one of about 1 eV or more."}, "notes": ["The calculation keeps the crystal's symmetry, so it could miss a gap that needs orbitals or charges to order, or atoms to pair.", "The remaining notes are on the crystal's structure and ground state.", "Without a U, r²SCAN+rVV10 can turn an insulating oxide or halide with moments into a metal.", "r²SCAN+rVV10 can give a metal moments that are too large, or that the real one lacks, and can choose the wrong order."], "caution": "The crystal's structure or ground state is in some doubt; see the notes after the results.", "values": {"band_gap_eV": 0.0}, "structure": {"cell": {"a": 3.936, "c": 10.731}, "sites": [["Gd", "2c", 0, 0, 0.1755], ["Ni", "2d", "1/3", "2/3", 0.0059], ["Br", "2d", "1/3", "2/3", 0.6458]], "relaxed_in": "r²SCAN+rVV10", "starting_structure": "a calculated one from the Alexandria database"}, "ground_state": {"method": "r²SCAN+rVV10", "program": "dft", "energy_above_hull_meV_per_atom": 2, "band_gap_eV": 0.0, "magnetic_order": "ferrimagnetic", "kind_of_order_is_decided_in_this_method": false}, "notes_on_the_results": {"notes": ["Neither spin has a gap at the Fermi level in HSE06.", "The remaining notes are on the crystal's structure and ground state.", "The magnetic order is undecided, since the lowest states are too close to rank with confidence."]}, "run_times": {"this_property": ["HSE06 single point with band energies, 2 runs (6 atoms, 144 k-points, bands at 9 k-points, spin-polarised): 70 to 91 s each on 16 vCPUs (Intel Xeon).", "PBEsol+U single point, 2 runs (6 atoms, 36 k-points, spin-polarised): 4 to 6 s each on 4 vCPUs.", "PBEsol+U search for the lowest filling of the orbitals (6 atoms, 36 k-points, spin-polarised, light settings): 3 s on 4 vCPUs (AMD EPYC).", "Together these used 44 vCPU-minutes."]}}